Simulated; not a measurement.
{"formula": "Co3Pt12Zn", "space_group": "P4/mmm", "property": "electric field gradients and quadrupole couplings", "method": {"name": "r²SCAN", "program": "dft", "known_error": "These runs use the DFT code's usual PAW data, as the ground state did."}, "notes": ["The gradients are for atoms at rest. Vzz is the tensor's principal value of largest size. A coupling is the size of eQVzz/h, for the isotope's tabulated quadrupole moment Q (Stone, IAEA, INDC(NDS)-0833, 2021). A site's number counts its element's sites in the structure's order.", "Spin–orbit coupling is left out, which can move the gradients at and beside Pt. In our tests it moved some heavy elements' by next to nothing, and Bi's in Bi₂Se₃ by over half.", "The gradients are those of the magnetic state, whose order, uneven filling of the orbitals or slight distortion can give a site a gradient or an asymmetry that the structure's symmetry forbids. Where it makes a site's atoms differ, the largest is given. An NQR line leaves out the hyperfine field of that order, which would split it.", "The remaining notes are on the crystal's structure and ground state.", "r²SCAN can give a metal moments that are too large, or that the real one lacks, and can choose the wrong order."], "caution": "Some of these results are doubtful; see the notes after them.", "values": {"sites": {"Co1": {"Vzz_1e21_V_per_m2": -0.49, "asymmetry": 0.0, "isotope": "59Co", "quadrupole_coupling_size_MHz": 5.02, "highest_NQR_line_MHz": 1.08}, "Co2": {"Vzz_1e21_V_per_m2": -0.1, "asymmetry": 0.0, "isotope": "59Co", "quadrupole_coupling_size_MHz": 1.06, "highest_NQR_line_MHz": 0.226}, "Pt1": {"Vzz_1e21_V_per_m2": -6.34, "asymmetry": 0.0, "Vzz_axis": "along c"}, "Pt2": {"Vzz_1e21_V_per_m2": -8.19, "asymmetry": 0.0, "Vzz_axis": "along c"}, "Pt3": {"Vzz_1e21_V_per_m2": -7.43, "asymmetry": 0.0, "Vzz_axis": "along c"}, "Pt4": {"Vzz_1e21_V_per_m2": -6.18, "asymmetry": 0.02, "Vzz_axis": "at right angles to c"}, "Pt5": {"Vzz_1e21_V_per_m2": -8.97, "asymmetry": 0.02, "Vzz_axis": "at right angles to c"}, "Zn": {"Vzz_1e21_V_per_m2": 0.21, "asymmetry": 0.0, "isotope": "67Zn", "quadrupole_coupling_size_MHz": 0.624, "highest_NQR_line_MHz": 0.187}}}, "structure": {"cell": {"a": 3.878, "c": 15.483}, "sites": [["Co", "1a", 0, 0, 0], ["Co", "2g", 0, 0, 0.25], ["Pt", "1c", 0.5, 0.5, 0], ["Pt", "1d", 0.5, 0.5, 0.5], ["Pt", "2h", 0.5, 0.5, 0.2491], ["Pt", "4i", 0, 0.5, 0.1245], ["Pt", "4i", 0, 0.5, 0.3733], ["Zn", "1b", 0, 0, 0.5]], "relaxed_in": "r²SCAN", "starting_structure": "a calculated one from the Alexandria database"}, "ground_state": {"method": "r²SCAN", "program": "dft", "energy_above_hull_meV_per_atom": 0, "magnetic_order": "ferromagnetic", "kind_of_order_is_decided_in_this_method": false}, "notes_on_the_results": {"notes": ["By Löwdin's projections in the DFT code, Pt2's d orbitals hold 9.06 electrons, and dxy + dx²−y² − (dxz + dyz)/2 − dz² is +0.12, with z along the axis of Vzz; Pt3's d orbitals hold 8.98 electrons, and dxy + dx²−y² − (dxz + dyz)/2 − dz² is +0.08, with z along the axis of Vzz; Pt5's d orbitals hold 9.02 electrons, and dxy + dx²−y² − (dxz + dyz)/2 − dz² is +0.09, with z along the axis of Vzz. These counts move charge from anions to cations, so they compare only between sites with like neighbours, and to about 0.03 electron. A positive imbalance makes Vzz more positive, but uneven p orbitals, which aren't counted, often outweigh it.", "The gradient at Pt1, Pt2, Pt3, Pt4 and Pt5 is what is left of large parts that cancel.", "At Co1, Co2 and Zn, a coarser mesh of k-points may change the gradient by up to a quarter, or by 0.04 × 10²¹ V/m² where it is small.", "We haven't compared a gradient at Pt1, Pt2, Pt3, Pt4 and Pt5 with measurement, so the known error doesn't cover it.", "The remaining notes are on the crystal's structure and ground state.", "The magnetic order is undecided, since the lowest states are too close to rank with confidence."]}, "run_times": {"this_property": ["r²SCAN single point with electric field gradients (16 atoms, 768 k-points, spin-polarised): 2.2 min on 16 vCPUs (Intel Xeon).", "r²SCAN single point with electric field gradients on a coarser k-mesh as a check (16 atoms, 392 k-points, spin-polarised): 3.2 min on 4 vCPUs (Intel Xeon).", "r²SCAN single point (16 atoms, 1,152 k-points, spin-polarised): 3.6 min on 16 vCPUs (Intel Xeon).", "Together these used 1.8 vCPU-hours."]}}